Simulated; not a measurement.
{"formula": "Y3Ga5O12", "space_group": "Ia-3d", "property": "the gap and the moments in a hybrid functional", "method": {"name": "a hybrid functional, starting from the crystal as relaxed in r²SCAN", "program": "dft", "settings": {"hybrid": "B3LYP"}, "run_in": "B3LYP", "as_run": ["The DFT code calculated the crystal as relaxed in r²SCAN, with no atom moved, in B3LYP, which has 20% exact exchange at every range, with parameters fitted to molecules."], "in_general": "Bands and any moments are made self-consistent in the hybrid from the ground state's magnetic order, with atoms held and without spin–orbit coupling. The less a crystal screens, the more exact exchange it needs. In our tests against 125 nonmagnetic solids' measured gaps, HSE06 was mostly nearer where PBE0 gave under 5 eV, which averaged 0.5 too wide. PBE0 was nearer above. Beyond 6.5 eV both fell short. The DFT code gives the levels and the moments, and our own scripts find the band edges among them."}, "notes": ["The DFT code calculated the crystal as relaxed in r²SCAN, with no atom moved, in B3LYP, which has 20% exact exchange at every range, with parameters fitted to molecules."], "structure": {"cell": {"a": 12.282}, "sites": [["Y", "24c", 0.125, 0, 0.25], ["Ga", "16a", 0, 0, 0], ["Ga", "24d", 0.375, 0, 0.25], ["O", "96h", 0.0276, 0.0552, 0.6499]], "relaxed_in": "r²SCAN", "starting_structure": "a measured one from the Crystallography Open Database"}, "values": {"band_gap_by_B3LYP_in_eV": 5.7}, "notes_on_the_results": {"notes": ["Band gap (B3LYP): 5.70 eV, direct, at Γ. r²SCAN's own gap is 4.27 eV, and direct."]}, "run_times": {"this_calculation": ["B3LYP single point with band energies (80 atoms, 2×2×2 k-mesh, bands at 1 k-point): 3.4 min on 32 vCPUs (AMD EPYC)."]}}